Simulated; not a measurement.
{"material": "amorphous Si₅₇P₁₆Ti₁₅La₁₂ oxide", "family": "silicate glasses and oxynitrides", "design": {"base": "Si", "second": "Ti", "second_percent": 15, "third": "P", "third_percent": 16, "fourth": "La", "fourth_percent": 12, "nitrogen": 0}, "nominal_atomic_percent": {"La": 3.97, "O": 66.89, "P": 5.3, "Si": 18.87, "Ti": 4.97}, "method": "One cell of this glass, which learned potentials quenched from the melt and DFT then relaxed. One cell's values scatter about the glass's. Springs kept the hot anions from pairing. So fast a quench leaves more disorder than a real glass has, and the composition may really crystallise or unmix. VASP then calculated the cells in r²SCAN+rVV10 at one k-point, without spin. A cell counts as relaxed if no force is over 0.15 eV/Å. A learned potential proposes how the ions follow a strain or a field, and directions in which it slides are pinned. That can leave one cell's modulus a fifth too high. The moduli are Voigt's averages, an upper bound. Neighbours are counted within 1.32 times the cation's usual distance to its three nearest anions, and their means are over the cations. The mean bond length averages each kind of bond's median. The formation energy is from the elements' crystals and molecules, whose runs had their own cutoff and k-meshes, with no correction. The electrons' responses are plain r²SCAN's. The spectrum is of independent electrons on a finer mesh, with the empty bands raised by HSE06's shift. Tauc's line is fitted where α is 30,000 to 200,000 per cm, and no gap is given where it ends well below the cells' lowest transitions. The index is at 633 nm, from ε∞ in a finite field, with that spectrum's dispersion.", "check_against_measurements": {"summary": "Against measurements on dense films and bulk glasses of oxides and oxynitrides, this method's mean error, and its root-mean-square error in a change, were: density 1% low and 5% (45 cases); Young's modulus 18% low and 21% (29 cases); index 1% high and 3% (34 cases); dielectric constant κ 3% low and 37% (76 cases); Tauc gap 13% low and 23% (31 cases, and 1 with no value). Over amorphous materials of all sorts, they were 1% high and 2% for 50 bond lengths, and 1% high and 13% for 53 coordination numbers. No formation energy or thermal conductivity was compared.", "properties": {"density": {"bar": "met", "least_change_taken_as_resolved": "12%"}, "Young's modulus": {"bar": "missed, with an error in a change of 21% (23% among films), against a bar of 11% and 64% for predicting no change", "least_change_taken_as_resolved": "26%"}, "refractive index": {"bar": "missed, with an error in a change of 4.1% among films, against a bar of 3.5% and 19% for predicting no change", "least_change_taken_as_resolved": "7%"}, "dielectric constant κ": {"bar": "missed, with an error in a change of 37% (45% among films), against a bar of 15% and 90% for predicting no change", "least_change_taken_as_resolved": "57%"}, "Tauc gap": {"bar": "missed, with an error in a change of 23%, against a bar of 9% and 39% for predicting no change", "least_change_taken_as_resolved": "26%"}, "mean bond length": {"bar": "missed, with an error in a change of 2.7% among films, against a bar of 2% and 22% for predicting no change", "least_change_taken_as_resolved": "4%"}, "mean coordination number": {"bar": "missed, with an error in a change of 13% (15% among films), against a bar of 10% and 69% for predicting no change", "least_change_taken_as_resolved": "17%"}}}, "doubts": [], "atoms_in_the_cell": {"La": 4, "O": 69, "P": 6, "Si": 19, "Ti": 5}, "density_g_per_cm3": 2.982, "youngs_modulus_gpa": 77.718, "mean_coordination": 4.353, "mean_bond_length_angstrom": 1.799, "formation_energy_ev_per_atom": -3.002, "static_dielectric_constant": 6.289, "refractive_index": 1.641, "tauc_gap_ev": 4.814, "bulk_modulus_gpa": 46.391, "shear_modulus_gpa": 31.831, "electronic_dielectric_constant": 2.641, "hse06_gap_between_levels_at_gamma_ev": 4.407, "failures": [], "structure_from_the_learned_potential": {"cubic_cell_side_angstrom": 11.303, "positions_angstrom": {"La": [[9.861, 1.56, 6.913], [7.036, 6.953, 0.586], [4.5, 10.917, 8.53], [8.573, 4.047, 3.273]], "O": [[7.088, 2.305, 3.91], [4.196, 10.038, 10.651], [10.78, 4.642, 10.736], [6.129, 4.65, 6.061], [3.438, 4.616, 5.906], [9.486, 10.387, 3.254], [9.194, 2.469, 1.796], [4.799, 7.987, 0.69], [4.496, 8.41, 3.602], [8.179, 5.574, 10.281], [0.388, 6.612, 1.074], [0.153, 0.677, 8.479], [0.867, 10.594, 10.755], [8.28, 4.916, 7.599], [4.711, 10.272, 1.785], [8.898, 8.75, 8.043], [8.628, 8.609, 5.003], [0.569, 1.531, 4.04], [4.819, 3.27, 4.229], [1.251, 3.07, 6.003], [6.264, 6.578, 7.923], [10.149, 3.364, 8.761], [10.096, 7.104, 6.256], [8.007, 1.777, 8.021], [1.67, 6.007, 10.244], [4.25, 8.662, 7.626], [8.372, 10.86, 9.3], [6.476, 4.869, 2.111], [3.932, 3.255, 10.255], [10.451, 7.394, 3.807], [2.606, 0.952, 9.637], [2.062, 7.46, 8.016], [2.12, 9.438, 6.0], [5.369, 5.141, 11.043], [5.017, 0.847, 3.785], [8.935, 8.578, 1.382], [6.941, 10.217, 3.915], [10.737, 1.928, 11.044], [6.668, 9.638, 7.958], [6.004, 0.866, 9.499], [5.911, 4.11, 8.627], [4.449, 10.23, 5.396], [8.493, 6.066, 4.688], [1.378, 0.112, 1.865], [3.11, 2.875, 7.859], [1.567, 5.003, 7.713], [10.184, 3.285, 4.94], [4.834, 5.972, 4.177], [2.568, 9.174, 1.035], [9.442, 11.239, 0.786], [5.454, 2.41, 1.946], [2.577, 2.218, 2.583], [2.517, 11.103, 4.14], [3.799, 5.611, 8.906], [3.565, 4.609, 2.21], [2.082, 10.055, 8.589], [1.41, 4.164, 0.976], [9.12, 5.95, 1.762], [8.147, 1.759, 10.74], [8.839, 11.18, 5.685], [1.334, 3.172, 9.767], [7.475, 8.639, 10.136], [6.647, 7.334, 2.968], [6.065, 7.727, 5.381], [11.236, 9.346, 1.547], [1.134, 4.116, 3.568], [10.389, 6.696, 8.782], [2.927, 0.461, 6.607], [0.057, 8.945, 7.519]], "P": [[2.996, 10.69, 5.586], [5.545, 7.36, 3.969], [9.359, 7.251, 4.897], [7.858, 9.456, 8.957], [4.133, 9.33, 0.671], [5.668, 2.174, 3.464]], "Si": [[1.261, 11.274, 9.339], [9.339, 1.553, 0.519], [1.781, 0.929, 3.166], [1.67, 8.924, 7.517], [7.563, 1.092, 9.381], [4.77, 4.561, 9.663], [2.743, 2.546, 9.403], [0.415, 3.071, 4.602], [6.69, 5.052, 7.545], [0.769, 5.389, 0.126], [9.695, 9.98, 1.717], [10.209, 7.846, 7.704], [8.483, 10.198, 4.514], [4.835, 4.637, 5.114], [1.242, 10.114, 0.934], [2.25, 6.052, 8.749], [2.183, 3.797, 2.347], [2.347, 3.887, 6.844], [11.06, 3.137, 10.055]], "Ti": [[5.135, 4.17, 1.353], [5.2, 10.258, 3.598], [5.775, 8.128, 7.15], [10.221, 7.24, 1.942], [9.335, 5.163, 9.111]]}}, "structure_relaxed_by_dft": {"cubic_cell_side_angstrom": 11.339, "positions_angstrom": {"La": [[9.871, 1.574, 6.944], [7.057, 6.972, 0.592], [4.52, 10.939, 8.581], [8.6, 4.058, 3.273]], "O": [[7.1, 2.316, 3.899], [4.203, 10.062, 10.692], [10.819, 4.654, 10.772], [6.127, 4.658, 6.101], [3.437, 4.63, 5.907], [9.52, 10.399, 3.259], [9.229, 2.476, 1.799], [4.824, 8.024, 0.694], [4.549, 8.434, 3.614], [8.202, 5.566, 10.326], [0.374, 6.638, 1.07], [0.149, 0.677, 8.507], [0.89, 10.64, 10.789], [8.301, 4.923, 7.628], [4.718, 10.304, 1.791], [8.95, 8.816, 8.083], [8.635, 8.638, 5.012], [0.581, 1.535, 4.052], [4.844, 3.281, 4.246], [1.238, 3.098, 6.015], [6.292, 6.596, 7.954], [10.175, 3.373, 8.793], [10.081, 7.143, 6.28], [8.026, 1.794, 8.065], [1.663, 6.031, 10.267], [4.28, 8.69, 7.643], [8.375, 10.898, 9.345], [6.502, 4.878, 2.119], [3.929, 3.268, 10.269], [10.452, 7.417, 3.823], [2.612, 0.959, 9.644], [2.096, 7.494, 8.05], [2.145, 9.487, 6.026], [5.382, 5.156, 11.087], [5.028, 0.856, 3.797], [8.971, 8.598, 1.381], [6.968, 10.249, 3.91], [10.768, 1.943, 11.081], [6.693, 9.653, 8.007], [6.016, 0.871, 9.538], [5.927, 4.122, 8.668], [4.468, 10.253, 5.39], [8.502, 6.09, 4.705], [1.403, 0.099, 1.883], [3.099, 2.894, 7.871], [1.58, 5.035, 7.733], [10.208, 3.281, 4.934], [4.872, 5.991, 4.196], [2.582, 9.203, 1.037], [9.472, 11.276, 0.796], [5.448, 2.425, 1.957], [2.583, 2.228, 2.58], [2.531, 11.159, 4.175], [3.815, 5.635, 8.948], [3.583, 4.617, 2.233], [2.086, 10.09, 8.609], [1.429, 4.194, 0.974], [9.138, 5.969, 1.779], [8.178, 1.759, 10.778], [8.87, 11.212, 5.695], [1.33, 3.181, 9.791], [7.535, 8.653, 10.171], [6.679, 7.339, 2.978], [6.091, 7.737, 5.405], [11.276, 9.386, 1.535], [1.13, 4.12, 3.567], [10.392, 6.717, 8.808], [2.986, 0.456, 6.636], [0.075, 8.944, 7.524]], "P": [[3.028, 10.731, 5.606], [5.586, 7.378, 3.987], [9.361, 7.277, 4.914], [7.892, 9.487, 8.997], [4.143, 9.358, 0.677], [5.676, 2.183, 3.472]], "Si": [[1.269, 11.312, 9.362], [9.371, 1.555, 0.522], [1.796, 0.934, 3.177], [1.69, 8.951, 7.538], [7.579, 1.097, 9.423], [4.781, 4.575, 9.702], [2.74, 2.557, 9.415], [0.412, 3.075, 4.609], [6.705, 5.06, 7.579], [0.771, 5.413, 0.123], [9.734, 10.007, 1.716], [10.234, 7.876, 7.73], [8.513, 10.228, 4.522], [4.846, 4.651, 5.132], [1.256, 10.149, 0.934], [2.264, 6.08, 8.777], [2.193, 3.811, 2.351], [2.343, 3.91, 6.854], [11.093, 3.148, 10.086]], "Ti": [[5.151, 4.183, 1.361], [5.225, 10.294, 3.596], [5.813, 8.149, 7.176], [10.244, 7.258, 1.953], [9.353, 5.171, 9.139]]}}, "run_times": ["melt and quench on the learned potential PET-MAD-S 1.6 (with VASP's single points, to correct its pressure), 6 runs (97 to 103 atoms): 6,546 to 9,754 s each on 4 vCPUs (AMD EPYC).", "r²SCAN+rVV10 relaxation in VASP, 6 runs (97 to 103 atoms): 338 to 1,916 s each on 16 vCPUs (AMD EPYC, Intel Xeon).", "r²SCAN response to a field in VASP, 4 runs (97 to 103 atoms): 1,600 to 3,538 s each on 16 vCPUs (AMD EPYC, Intel Xeon).", "r²SCAN+rVV10 force constants in VASP, 4 runs (97 to 103 atoms): 842 to 1,169 s each on 16 vCPUs (AMD EPYC).", "r²SCAN+rVV10 elastic constants in VASP, 5 runs (97 to 103 atoms): 913 to 1,386 s each on 16 vCPUs (AMD EPYC, Intel Xeon).", "HSE06 levels in VASP, 4 runs (97 to 103 atoms): 236 to 263 s each on 16 vCPUs (AMD EPYC, Intel Xeon).", "r²SCAN optical spectrum in VASP, 4 runs (97 to 103 atoms): 531 to 3,849 s each on 16 vCPUs (AMD EPYC, Intel Xeon).", "r²SCAN response to a field in VASP (again, by damped steps, as the Born charges had missed their sum rule) (97 atoms): 1,914 s on 16 vCPUs (Intel Xeon).", "r²SCAN+rVV10 elastic constants in VASP, with no result: 1,666 s on 16 vCPUs (AMD EPYC).", "r²SCAN response to a field in VASP (again, by damped steps, as the Born charges had missed their sum rule), with no result: 5,177 s on 16 vCPUs (AMD EPYC)."]}